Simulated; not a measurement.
{"material": "NbAl₃ on CdS(0001)", "family": "metallic compounds on III–V and II–VI semiconductors", "design": {"semiconductor": "CdS", "face": "(0001)", "contact": "NbAl3"}, "name": "NbAl₃ on CdS(0001)", "semiconductor": "CdS", "semiconductor_face": "(0001)", "contact": "NbAl3", "contact_structure": "D0₂₂", "contact_space_group": "I4/mmm", "spin": "none, so any magnetic order is left out", "terminating_element": null, "segregated_element": null, "method": "Periodic cells of alternating semiconductor and contact, each with two interfaces and its own orientation of the contact, which takes the strain. The learned potential PET-MAD chose each cell's endings and arrangement. Our DFT code then relaxed all but the semiconductor's middle in r²SCAN (PAW, 480 eV). A barrier joins r²SCAN's Fermi level to the bulk's HSE06 band edges through the electrostatic potential in that middle, with spin–orbit coupling in the valence edge. It is the named face's, and the interface energy is the mean of that face's and the opposite one's. The interface energy is against the bulk semiconductor and the strained contact, whose strain energy is the learned potential's, at the chemical potentials given, which are in the middle of any range that is left free, and against the pure element for any added atoms. That with no reservoir has each cell at the potentials that favour it least, of those that the two crystals allow. A relaxation has settled once its forces are under 0.12 eV/Å and the next step promises under 0.03 eV, or once they are under 0.35 eV/Å and two steps have gained under 0.03 eV.", "check_against_measurements": {"summary": "This method failed its comparison with measurements on such contacts. Against 47 published barriers of cleanly laid contacts on III–V crystals, nearly all pure metals and two on an antimony-covered face, it was 0.30 eV off (root mean square), and 0.19 eV too low on average. The difference between two contacts on one crystal was 0.22 eV off, which is worse than the 0.17 eV of predicting none, though the difference between two semiconductors under one metal did beat that. These compounds, the ordered alloys and interface energies are unchecked. So these values are this method's, and aren't known to be a real contact's.", "properties": {}}, "notes": ["on this polar face the barrier is rough, as the potential's slope in the semiconductor's middle is followed in a straight line to the face", "every interface is clean and at 0 K; the search lets the outer 3 to 4 Å of each crystal mix, which for a reactive metal can take up most or all of the contact, as that may be only 11 Å thick", "the search is short and can miss the lowest arrangement, and the barriers have no image lowering or band bending", "the k-mesh is shifted to leave out the zone's centre, so states at a band's very edge aren't sampled; a negative barrier means that the Fermi level lies in the band, and its size is rough", "VASP supplied the band edges' small steps from the k-mesh to the true extrema, and the spin–orbit shift", "the search could add or remove outer atoms, so the element that meets the contact needn't be the one that usually ends this face", "the comparison with measurements above has no II–VI crystal; in a separate one, electron barriers on ZnS, ZnTe and CdTe were nearly 0.4 eV too low"], "caution": "Some of these results are doubtful; see the notes after them.", "electron_barrier_eV": -0.05, "hole_barrier_eV": 2.21, "hse06_band_gap_eV": 2.16, "interface_energy_J_per_m2": 0.75, "interface_energy_with_no_reservoir_J_per_m2": 1.55, "values_are": "means over the cells", "cells_without_a_result": 0, "barrier_standard_error_eV": 0.1, "barrier_standard_error_is": "from these cells' scatter", "chemical_potentials_against_the_elements_eV": {"Cd": -0.81, "S": -0.81, "Nb": -0.96, "Al": -0.32}, "cells": [{"contact_face": "(101)", "contact_strains_percent": [1.7, -4.1], "area_angstrom2": 105.4, "formula": "Al69Cd49Nb18S60", "electron_barrier_eV": 0.02, "hole_barrier_eV": 2.14, "interface_energy_J_per_m2": 0.66, "rough_electron_barrier_at_the_opposite_face_eV": -0.21, "k_mesh": [4, 2, 1], "largest_force_eV_per_angstrom": 0.095, "relaxation_settled": true, "thickest_mixed_layer_angstrom": 0.4, "contact_atoms": 87, "contact_atoms_over_3.6_angstrom_from_the_semiconductors": 54, "structure_from_the_learned_potential": {"lattice_angstrom": [[0.0, 7.223, 0.0], [-14.596, -3.612, 0.0], [5.864, 4.998, 38.947]], "species": ["Nb", "Nb", "Nb", "Nb", "Nb", "Nb", "Al", "Al", "Al", "Al", "Al", "Al", "Al", "Al", "Al", "Al", "Al", "Al", "S", "S", "Al", "Al", "Al", "S", "S", "S", "S", "S", "S", "S", "Cd", "Cd", "Cd", "Cd", "Cd", "Cd", "Cd", "S", "S", "S", "S", "S", "S", "S", "Cd", "Cd", "Cd", "Cd", "Cd", "Cd", "Cd", "S", "S", "S", "S", "S", "S", "S", "Cd", "Cd", "Cd", "Cd", "Cd", "Cd", "Cd", "S", "S", "S", "S", "S", "S", "S", "Cd", "Cd", "Cd", "Cd", "Cd", "Cd", "Cd", "S", "S", "S", "S", "S", "S", "S", "Cd", "Cd", "Cd", "Cd", "Cd", "Cd", "Cd", "S", "S", "S", "S", "S", "S", "S", "Cd", "Cd", "Cd", "Cd", "Cd", "Cd", "Cd", "S", "S", "S", "S", "S", "S", "S", "Cd", "Cd", "Cd", "Cd", "Cd", "Cd", "Cd", "S", "S", "S", "S", "S", "S", "S", "S", "S", "Al", "Al", "Al", "Al", "Al", "Al", "Al", "Al", "Al", "Al", "Al", "Al", "Al", "Al", "Al", "Al", "Al", "Al", "Nb", "Nb", "Nb", "Nb", "Nb", "Nb", "Al", "Al", "Al", "Al", "Al", "Al", "Al", "Al", "Al", "Al", "Al", "Al", "Al", "Al", "Al", "Al", "Al", "Al", "Nb", "Nb", "Nb", "Nb", "Nb", "Nb", "Al", "Al", "Al", "Al", "Al", "Al", "Al", "Al", "Al", "Al", "Al", "Al", "Al", "Al", "Al", "Al", "Al", "Al"], "cartesian_positions_angstrom": [[-1.097, 6.428, -16.793], [-3.516, 3.454, -16.762], [-5.866, 0.494, -16.737], [-8.265, 4.7, -16.66], [-13.185, -1.354, -16.664], [-10.705, 1.656, -16.531], [-11.001, 4.296, -15.797], [-13.564, 1.273, -15.832], [-1.398, 1.861, -15.866], [-3.794, 6.172, -15.884], [-6.188, 3.139, -15.89], [-8.565, 0.088, -15.812], [-1.572, 4.411, -15.028], [-13.856, -3.377, -14.982], [-11.391, -0.351, -14.794], [-6.432, -1.521, -14.787], [-8.773, 2.767, -14.734], [-3.908, 1.481, -14.736], [-4.372, 4.353, -14.487], [-6.794, 1.29, -14.461], [-1.855, -0.144, -14.222], [-14.231, -0.703, -14.144], [-11.925, 2.355, -14.097], [-10.53, -1.002, -12.584], [-6.412, -1.313, -12.416], [-4.181, 2.097, -12.354], [-8.552, 2.654, -12.354], [-2.02, 5.959, -12.181], [-14.394, -1.185, -11.914], [-12.263, 2.407, -11.834], [-14.5, 3.528, -11.359], [-8.394, 0.171, -11.659], [-6.224, 3.47, -11.571], [-2.154, 3.401, -11.51], [-4.297, -0.251, -11.395], [-10.355, 4.015, -11.265], [-12.287, -0.007, -11.052], [-8.317, 0.052, -9.073], [-0.031, 7.217, -8.826], [-6.246, 3.6, -9.003], [-2.145, 3.586, -8.957], [-4.217, -0.053, -8.885], [-10.368, 3.723, -8.789], [-12.502, 0.034, -8.61], [-2.125, 5.974, -8.029], [-0.083, 2.412, -8.022], [-6.316, -1.238, -8.046], [-4.211, 2.378, -8.04], [-8.289, 2.406, -8.041], [-12.485, 2.525, -8.009], [-10.307, -1.091, -7.982], [-14.596, -1.204, -5.5], [-10.426, -1.204, -5.5], [-12.511, 2.408, -5.5], [-6.256, -1.204, -5.5], [-8.341, 2.408, -5.5], [-2.085, 6.019, -5.5], [-4.17, 2.408, -5.5], [-12.511, 0.0, -4.666], [-8.341, 0.0, -4.666], [-10.426, 3.612, -4.666], [-4.17, 0.0, -4.666], [-6.256, 3.612, -4.666], [0.0, 0.0, -4.666], [-2.085, 3.612, -4.666], [-12.511, 0.0, -2.112], [-8.341, 0.0, -2.112], [-10.426, 3.612, -2.112], [-4.17, 0.0, -2.112], [-6.256, 3.612, -2.112], [0.0, 0.0, -2.112], [-2.085, 3.612, -2.112], [-14.596, -1.204, -1.277], [-10.426, -1.204, -1.277], [-12.511, 2.408, -1.277], [-6.256, -1.204, -1.277], [-8.341, 2.408, -1.277], [-2.085, 6.019, -1.277], [-4.17, 2.408, -1.277], [-14.596, -1.204, 1.277], [-10.426, -1.204, 1.277], [-12.511, 2.408, 1.277], [-6.256, -1.204, 1.277], [-8.341, 2.408, 1.277], [-2.085, 6.019, 1.277], [-4.17, 2.408, 1.277], [-12.511, 0.0, 2.112], [-8.341, 0.0, 2.112], [-10.426, 3.612, 2.112], [-4.17, 0.0, 2.112], [-6.256, 3.612, 2.112], [0.0, 0.0, 2.112], [-2.085, 3.612, 2.112], [-12.511, 0.0, 4.666], [-8.341, 0.0, 4.666], [-10.426, 3.612, 4.666], [-4.17, 0.0, 4.666], [-6.256, 3.612, 4.666], [0.0, 0.0, 4.666], [-2.085, 3.612, 4.666], [-14.596, -1.204, 5.5], [-10.426, -1.204, 5.5], [-12.511, 2.408, 5.5], [-6.256, -1.204, 5.5], [-8.341, 2.408, 5.5], [-2.085, 6.019, 5.5], [-4.17, 2.408, 5.5], [-6.302, -1.236, 8.038], [-12.525, 2.477, 8.049], [-0.046, 2.461, 8.07], [-10.407, -1.145, 8.061], [-4.139, 2.361, 8.076], [-8.364, 2.314, 8.083], [-2.029, 5.942, 8.125], [-10.392, 3.641, 8.694], [-6.273, 3.568, 8.712], [-4.177, -0.078, 8.748], [-12.522, 0.032, 8.706], [-0.005, 0.061, 8.852], [-8.37, -0.056, 9.136], [-2.086, 3.568, 9.129], [-10.873, 4.195, 11.257], [-6.21, 2.606, 11.265], [-7.374, -1.26, 11.313], [-12.803, 0.551, 11.238], [-4.053, 5.985, 11.222], [-14.513, -2.995, 11.419], [-2.826, 2.224, 11.376], [-9.506, 1.096, 11.442], [-1.238, 4.949, 11.984], [-2.047, -0.202, 12.254], [-4.336, 3.715, 12.332], [-6.602, 0.641, 12.508], [-11.331, 2.045, 12.35], [-8.995, -2.381, 12.543], [-13.679, -1.167, 12.549], [-13.963, 1.403, 13.286], [-6.938, 3.263, 13.422], [-11.627, -2.622, 13.479], [-1.862, 2.173, 13.492], [-4.452, -0.84, 13.481], [-9.169, 0.271, 13.496], [-2.115, 4.742, 14.246], [-6.989, -1.4, 14.425], [-14.292, -3.193, 14.316], [-9.374, 2.897, 14.41], [-11.857, -0.193, 14.42], [-4.628, 1.602, 14.4], [-12.115, 2.444, 15.044], [-4.855, 4.227, 15.067], [-7.289, 1.222, 15.227], [-9.686, -1.721, 15.218], [-2.421, 0.075, 15.141], [-14.564, -0.58, 15.173], [-5.164, -0.345, 16.147], [-2.74, 2.688, 16.074], [-7.592, 3.868, 16.154], [-12.461, -2.154, 16.109], [-10.01, 0.889, 16.12], [-0.322, 5.662, 16.009], [-7.896, -0.705, 17.018], [-5.468, 2.314, 16.974], [-10.339, 3.512, 16.959], [-0.618, 1.09, 16.937], [-12.774, 0.523, 16.932], [-3.059, 5.312, 16.924], [-5.765, 4.931, 17.876], [-3.338, 0.73, 17.847], [-8.198, 1.925, 17.877], [-13.083, 3.117, 17.797], [-10.636, -1.078, 17.837], [-0.927, 3.731, 17.817], [-3.655, 3.356, 18.737], [-1.233, 6.357, 18.688], [-6.065, 0.345, 18.766], [-10.95, 1.542, 18.711], [-8.498, 4.554, 18.756], [-13.395, -1.47, 18.68], [-3.961, 5.986, 19.628], [-1.544, 1.777, 19.6], [-6.372, 2.974, 19.649], [-11.272, 4.17, 19.56], [-8.814, -0.047, 19.615], [-13.71, 1.172, 19.546], [-6.658, -1.614, 20.558], [-4.246, 1.387, 20.552], [-9.123, 2.584, 20.483], [-14.009, -3.426, 20.436], [-11.605, -0.429, 20.44], [-1.828, 4.414, 20.487], [-4.555, 4.034, 21.435], [-2.146, -0.174, 21.351], [-6.987, 1.024, 21.412], [-11.899, 2.242, 21.287], [-9.473, -2.017, 21.323], [-14.316, -0.744, 21.293]]}, "structure_relaxed_in_r2scan": {"lattice_angstrom": [[0.0, 7.223, 0.0], [-14.596, -3.612, 0.0], [5.842, 5.033, 38.937]], "species": ["Nb", "Nb", "Nb", "Nb", "Nb", "Nb", "Al", "Al", "Al", "Al", "Al", "Al", "Al", "Al", "Al", "Al", "Al", "Al", "S", "S", "Al", "Al", "Al", "S", "S", "S", "S", "S", "S", "S", "Cd", "Cd", "Cd", "Cd", "Cd", "Cd", "Cd", "S", "S", "S", "S", "S", "S", "S", "Cd", "Cd", "Cd", "Cd", "Cd", "Cd", "Cd", "S", "S", "S", "S", "S", "S", "S", "Cd", "Cd", "Cd", "Cd", "Cd", "Cd", "Cd", "S", "S", "S", "S", "S", "S", "S", "Cd", "Cd", "Cd", "Cd", "Cd", "Cd", "Cd", "S", "S", "S", "S", "S", "S", "S", "Cd", "Cd", "Cd", "Cd", "Cd", "Cd", "Cd", "S", "S", "S", "S", "S", "S", "S", "Cd", "Cd", "Cd", "Cd", "Cd", "Cd", "Cd", "S", "S", "S", "S", "S", "S", "S", "Cd", "Cd", "Cd", "Cd", "Cd", "Cd", "Cd", "S", "S", "S", "S", "S", "S", "S", "S", "S", "Al", "Al", "Al", "Al", "Al", "Al", "Al", "Al", "Al", "Al", "Al", "Al", "Al", "Al", "Al", "Al", "Al", "Al", "Nb", "Nb", "Nb", "Nb", "Nb", "Nb", "Al", "Al", "Al", "Al", "Al", "Al", "Al", "Al", "Al", "Al", "Al", "Al", "Al", "Al", "Al", "Al", "Al", "Al", "Nb", "Nb", "Nb", "Nb", "Nb", "Nb", "Al", "Al", "Al", "Al", "Al", "Al", "Al", "Al", "Al", "Al", "Al", "Al", "Al", "Al", "Al", "Al", "Al", "Al"], "cartesian_positions_angstrom": [[-1.085, 6.417, -16.794], [-3.493, 3.428, -16.79], [-5.862, 0.462, -16.773], [-8.262, 4.678, -16.686], [-13.162, -1.384, -16.684], [-10.708, 1.625, -16.582], [-10.994, 4.266, -15.813], [-13.554, 1.242, -15.834], [-1.378, 1.833, -15.863], [-3.791, 6.134, -15.896], [-6.17, 3.094, -15.932], [-8.574, 0.051, -15.822], [-1.542, 4.401, -15.031], [-13.88, -3.382, -14.966], [-11.392, -0.341, -14.813], [-6.441, -1.56, -14.803], [-8.758, 2.766, -14.747], [-3.878, 1.431, -14.766], [-4.356, 4.367, -14.49], [-6.85, 1.229, -14.48], [-1.897, -0.178, -14.214], [-14.212, -0.702, -14.142], [-11.955, 2.333, -14.119], [-10.548, -0.98, -12.578], [-6.411, -1.309, -12.402], [-4.21, 2.121, -12.355], [-8.567, 2.666, -12.353], [-2.005, 5.983, -12.131], [-14.385, -1.155, -11.895], [-12.263, 2.431, -11.844], [-14.484, 3.562, -11.374], [-8.397, 0.173, -11.709], [-6.239, 3.489, -11.58], [-2.159, 3.421, -11.574], [-4.288, -0.219, -11.417], [-10.366, 4.038, -11.288], [-12.287, 0.032, -11.054], [-8.318, 0.056, -9.079], [-0.025, 7.224, -8.821], [-6.25, 3.604, -8.988], [-2.135, 3.587, -8.968], [-4.209, -0.045, -8.876], [-10.368, 3.728, -8.793], [-12.49, 0.038, -8.598], [-2.116, 5.969, -8.056], [-0.074, 2.421, -8.045], [-6.314, -1.228, -8.071], [-4.197, 2.387, -8.066], [-8.294, 2.406, -8.062], [-12.482, 2.528, -8.029], [-10.3, -1.091, -7.997], [-14.596, -1.204, -5.5], [-10.426, -1.204, -5.5], [-12.511, 2.408, -5.5], [-6.256, -1.204, -5.5], [-8.341, 2.408, -5.5], [-2.085, 6.019, -5.5], [-4.17, 2.408, -5.5], [-12.511, 0.0, -4.666], [-8.341, 0.0, -4.666], [-10.426, 3.612, -4.666], [-4.17, 0.0, -4.666], [-6.256, 3.612, -4.666], [0.0, 0.0, -4.666], [-2.085, 3.612, -4.666], [-12.511, 0.0, -2.112], [-8.341, 0.0, -2.112], [-10.426, 3.612, -2.112], [-4.17, 0.0, -2.112], [-6.256, 3.612, -2.112], [0.0, 0.0, -2.112], [-2.085, 3.612, -2.112], [-14.596, -1.204, -1.277], [-10.426, -1.204, -1.277], [-12.511, 2.408, -1.277], [-6.256, -1.204, -1.277], [-8.341, 2.408, -1.277], [-2.085, 6.019, -1.277], [-4.17, 2.408, -1.277], [-14.596, -1.204, 1.277], [-10.426, -1.204, 1.277], [-12.511, 2.408, 1.277], [-6.256, -1.204, 1.277], [-8.341, 2.408, 1.277], [-2.085, 6.019, 1.277], [-4.17, 2.408, 1.277], [-12.511, 0.0, 2.112], [-8.341, 0.0, 2.112], [-10.426, 3.612, 2.112], [-4.17, 0.0, 2.112], [-6.256, 3.612, 2.112], [0.0, 0.0, 2.112], [-2.085, 3.612, 2.112], [-12.511, 0.0, 4.666], [-8.341, 0.0, 4.666], [-10.426, 3.612, 4.666], [-4.17, 0.0, 4.666], [-6.256, 3.612, 4.666], [0.0, 0.0, 4.666], [-2.085, 3.612, 4.666], [-14.596, -1.204, 5.5], [-10.426, -1.204, 5.5], [-12.511, 2.408, 5.5], [-6.256, -1.204, 5.5], [-8.341, 2.408, 5.5], [-2.085, 6.019, 5.5], [-4.17, 2.408, 5.5], [-6.321, -1.219, 8.03], [-12.515, 2.461, 8.025], [-0.055, 2.452, 8.056], [-10.393, -1.158, 8.042], [-4.15, 2.358, 8.062], [-8.349, 2.305, 8.059], [-2.019, 5.949, 8.1], [-10.377, 3.619, 8.718], [-6.279, 3.592, 8.763], [-4.181, -0.082, 8.803], [-12.511, 0.002, 8.731], [0.019, 0.046, 8.906], [-8.388, -0.045, 9.217], [-2.1, 3.577, 9.155], [-10.816, 4.183, 11.23], [-6.21, 2.571, 11.233], [-7.342, -1.25, 11.371], [-12.892, 0.642, 11.201], [-4.018, 5.871, 11.152], [-14.514, -2.932, 11.435], [-2.83, 2.214, 11.384], [-9.557, 1.075, 11.459], [-1.229, 4.983, 11.993], [-2.023, -0.193, 12.284], [-4.384, 3.696, 12.298], [-6.497, 0.625, 12.576], [-11.365, 2.041, 12.328], [-8.962, -2.416, 12.568], [-13.59, -1.148, 12.56], [-13.994, 1.414, 13.326], [-6.993, 3.216, 13.384], [-11.606, -2.584, 13.429], [-1.792, 2.167, 13.46], [-4.445, -0.843, 13.408], [-9.095, 0.214, 13.465], [-2.13, 4.741, 14.216], [-6.993, -1.411, 14.454], [-14.279, -3.187, 14.32], [-9.39, 2.874, 14.395], [-11.837, -0.194, 14.401], [-4.615, 1.585, 14.354], [-12.113, 2.446, 15.041], [-4.86, 4.225, 15.042], [-7.302, 1.213, 15.242], [-9.685, -1.737, 15.227], [-2.419, 0.061, 15.138], [-14.567, -0.575, 15.178], [-5.158, -0.34, 16.105], [-2.731, 2.692, 16.007], [-7.602, 3.854, 16.124], [-12.456, -2.148, 16.072], [-10.004, 0.877, 16.073], [-0.325, 5.668, 15.991], [-7.91, -0.702, 17.024], [-5.472, 2.301, 16.952], [-10.344, 3.516, 16.957], [-0.626, 1.1, 16.934], [-12.779, 0.515, 16.926], [-3.063, 5.313, 16.909], [-5.774, 4.933, 17.859], [-3.343, 0.731, 17.827], [-8.213, 1.918, 17.863], [-13.087, 3.129, 17.787], [-10.643, -1.074, 17.826], [-0.927, 3.736, 17.798], [-3.66, 3.36, 18.695], [-1.236, 6.364, 18.659], [-6.07, 0.339, 18.743], [-10.959, 1.546, 18.676], [-8.5, 4.552, 18.734], [-13.398, -1.47, 18.655], [-3.963, 5.984, 19.595], [-1.544, 1.78, 19.571], [-6.38, 2.966, 19.613], [-11.271, 4.172, 19.55], [-8.833, -0.041, 19.61], [-13.71, 1.173, 19.53], [-6.683, -1.606, 20.528], [-4.265, 1.399, 20.512], [-9.142, 2.599, 20.458], [-14.014, -3.419, 20.42], [-11.621, -0.417, 20.426], [-1.837, 4.428, 20.459], [-4.561, 4.039, 21.414], [-2.156, -0.168, 21.33], [-7.01, 1.026, 21.401], [-11.918, 2.242, 21.281], [-9.497, -2.014, 21.319], [-14.325, -0.738, 21.276]]}}, {"contact_face": "(101)", "contact_strains_percent": [3.2, -2.7], "area_angstrom2": 90.4, "formula": "Al58Cd42Nb15S49", "electron_barrier_eV": -0.35, "hole_barrier_eV": 2.51, "interface_energy_J_per_m2": 0.74, "rough_electron_barrier_at_the_opposite_face_eV": 0.33, "k_mesh": [4, 2, 1], "largest_force_eV_per_angstrom": 0.11, "relaxation_settled": true, "thickest_mixed_layer_angstrom": 0.4, "contact_atoms": 73, "contact_atoms_over_3.6_angstrom_from_the_semiconductors": 46, "structure_from_the_learned_potential": {"lattice_angstrom": [[-6.256, 3.612, 0.0], [-6.256, -10.835, 0.0], [-3.175, -0.532, 39.012]], "species": ["Nb", "Nb", "Nb", "Nb", "Nb", "Al", "Al", "Al", "Al", "Al", "Al", "Al", "Al", "Al", "Al", "S", "Al", "Al", "Al", "Cd", "S", "S", "S", "S", "S", "S", "Cd", "Cd", "Cd", "Cd", "Cd", "S", "S", "S", "S", "S", "S", "Cd", "Cd", "Cd", "Cd", "Cd", "Cd", "S", "S", "S", "S", "S", "S", "Cd", "Cd", "Cd", "Cd", "Cd", "Cd", "S", "S", "S", "S", "S", "S", "Cd", "Cd", "Cd", "Cd", "Cd", "Cd", "S", "S", "S", "S", "S", "S", "Cd", "Cd", "Cd", "Cd", "Cd", "Cd", "S", "S", "S", "S", "S", "S", "Cd", "Cd", "Cd", "Cd", "Cd", "Cd", "S", "S", "S", "S", "S", "S", "Cd", "Cd", "Cd", "Cd", "Cd", "Cd", "S", "S", "S", "S", "S", "S", "Al", "Al", "Al", "Al", "Al", "Al", "Al", "Al", "Al", "Al", "Al", "Al", "Al", "Al", "Al", "Nb", "Nb", "Nb", "Nb", "Nb", "Al", "Al", "Al", "Al", "Al", "Al", "Al", "Al", "Al", "Al", "Al", "Al", "Al", "Al", "Al", "Nb", "Nb", "Nb", "Nb", "Nb", "Al", "Al", "Al", "Al", "Al", "Al", "Al", "Al", "Al", "Al", "Al", "Al", "Al", "Al", "Al"], "cartesian_positions_angstrom": [[-6.127, -0.184, -16.879], [-9.885, -3.732, -16.77], [-1.106, -0.09, -16.716], [-4.917, -3.795, -16.705], [-8.621, -7.356, -16.578], [-7.365, -2.687, -15.93], [-11.123, -6.345, -15.882], [-6.086, -6.292, -15.889], [-3.596, 0.851, -15.901], [-2.326, -2.757, -15.92], [-4.59, -1.564, -15.109], [-5.971, 1.886, -15.089], [-3.296, -5.132, -14.839], [-8.637, -5.275, -14.82], [-7.182, -8.846, -14.694], [-4.811, -7.875, -14.581], [-7.049, -0.533, -14.328], [-2.236, -0.718, -14.201], [-9.935, -8.068, -14.145], [-5.957, -3.851, -13.769], [-8.204, -4.822, -12.6], [-3.986, -5.023, -12.572], [-6.601, -8.597, -12.292], [-6.232, -1.155, -12.307], [-2.106, -1.206, -11.979], [-10.287, -8.209, -11.894], [-10.522, -3.807, -11.662], [-4.242, 0.1, -11.316], [-2.163, -3.775, -11.279], [-0.028, 0.013, -11.177], [-8.147, -6.933, -11.165], [-10.411, -3.632, -9.098], [-6.253, -3.619, -9.126], [-4.208, 0.004, -8.811], [-2.119, -3.678, -8.807], [-8.28, -7.126, -8.714], [-6.254, 3.608, -8.703], [-4.339, -4.818, -8.076], [-6.27, -1.378, -8.043], [-8.253, -4.622, -8.04], [-2.13, -1.256, -8.031], [-6.16, -8.374, -8.026], [-10.359, -8.422, -8.021], [-10.426, -8.427, -5.5], [-6.256, -8.427, -5.5], [-8.341, -4.816, -5.5], [-4.17, -4.816, -5.5], [-6.256, -1.204, -5.5], [-2.085, -1.204, -5.5], [-8.341, -7.223, -4.666], [-4.17, -7.223, -4.666], [-6.256, -3.612, -4.666], [-2.085, -3.612, -4.666], [-4.17, 0.0, -4.666], [0.0, 0.0, -4.666], [-8.341, -7.223, -2.112], [-4.17, -7.223, -2.112], [-6.256, -3.612, -2.112], [-2.085, -3.612, -2.112], [-4.17, 0.0, -2.112], [0.0, 0.0, -2.112], [-10.426, -8.427, -1.277], [-6.256, -8.427, -1.277], [-8.341, -4.816, -1.277], [-4.17, -4.816, -1.277], [-6.256, -1.204, -1.277], [-2.085, -1.204, -1.277], [-10.426, -8.427, 1.277], [-6.256, -8.427, 1.277], [-8.341, -4.816, 1.277], [-4.17, -4.816, 1.277], [-6.256, -1.204, 1.277], [-2.085, -1.204, 1.277], [-8.341, -7.223, 2.112], [-4.17, -7.223, 2.112], [-6.256, -3.612, 2.112], [-2.085, -3.612, 2.112], [-4.17, 0.0, 2.112], [0.0, 0.0, 2.112], [-8.341, -7.223, 4.666], [-4.17, -7.223, 4.666], [-6.256, -3.612, 4.666], [-2.085, -3.612, 4.666], [-4.17, 0.0, 4.666], [0.0, 0.0, 4.666], [-10.426, -8.427, 5.5], [-6.256, -8.427, 5.5], [-8.341, -4.816, 5.5], [-4.17, -4.816, 5.5], [-6.256, -1.204, 5.5], [-2.085, -1.204, 5.5], [-10.442, -8.395, 8.042], [-2.025, -1.235, 8.052], [-6.136, -1.158, 8.075], [-4.184, -4.819, 8.084], [-8.396, -4.733, 8.083], [-6.389, -8.49, 8.107], [-8.304, -0.039, 8.728], [-4.308, -7.243, 8.778], [-6.275, -3.567, 8.783], [-4.052, 0.069, 8.856], [-8.408, -7.15, 8.862], [-6.252, 3.583, 9.022], [-2.907, 0.187, 11.248], [-5.01, -7.1, 11.33], [-7.875, -0.06, 11.316], [-6.158, -3.408, 11.367], [-8.948, -6.723, 11.366], [-5.837, 2.791, 11.443], [-1.488, -1.526, 12.423], [-8.677, -8.733, 12.582], [-9.831, -4.876, 12.629], [-5.028, -5.087, 12.666], [-6.31, -1.354, 12.655], [-3.889, -0.313, 13.348], [-6.228, -7.692, 13.403], [-7.466, -3.9, 13.41], [-10.983, -7.418, 13.342], [-2.603, -4.088, 13.44], [-7.267, -10.042, 14.402], [-9.752, -2.876, 14.456], [-4.792, -2.855, 14.433], [-6.064, 0.735, 14.421], [-8.494, -6.505, 14.487], [-2.221, -1.788, 15.106], [-5.994, -5.474, 15.208], [-3.483, 1.799, 15.192], [-10.933, -5.44, 15.217], [-7.233, -1.819, 15.262], [-8.399, -4.397, 16.16], [-3.422, -4.394, 16.165], [-5.906, 2.838, 16.073], [-7.149, -8.039, 16.163], [-4.672, -0.769, 16.133], [-9.631, -6.985, 17.006], [-4.621, -6.968, 17.002], [-7.146, 0.301, 16.974], [-2.121, 0.263, 16.962], [-5.872, -3.351, 17.002], [-7.061, -5.913, 17.874], [-8.314, -2.284, 17.876], [-4.568, 1.343, 17.862], [-5.806, -9.538, 17.878], [-3.319, -2.258, 17.862], [-4.506, -4.858, 18.755], [-5.765, -1.218, 18.751], [-8.255, -8.49, 18.767], [-9.514, -4.888, 18.752], [-0.755, -1.233, 18.759], [-6.963, -3.838, 19.62], [-8.205, -0.194, 19.602], [-10.708, -7.434, 19.652], [-5.704, -7.454, 19.617], [-3.203, -0.188, 19.634], [-8.16, -6.378, 20.522], [-9.401, -2.809, 20.486], [-5.626, 0.89, 20.547], [-6.884, -9.998, 20.56], [-4.407, -2.736, 20.488], [-5.633, -5.338, 21.336], [-6.853, -1.716, 21.326], [-9.366, -8.923, 21.389], [-10.636, -5.311, 21.399], [-1.861, -1.731, 21.362]]}, "structure_relaxed_in_r2scan": {"lattice_angstrom": [[-6.256, 3.612, 0.0], [-6.256, -10.835, 0.0], [-3.21, -0.549, 38.99]], "species": ["Nb", "Nb", "Nb", "Nb", "Nb", "Al", "Al", "Al", "Al", "Al", "Al", "Al", "Al", "Al", "Al", "S", "Al", "Al", "Al", "Cd", "S", "S", "S", "S", "S", "S", "Cd", "Cd", "Cd", "Cd", "Cd", "S", "S", "S", "S", "S", "S", "Cd", "Cd", "Cd", "Cd", "Cd", "Cd", "S", "S", "S", "S", "S", "S", "Cd", "Cd", "Cd", "Cd", "Cd", "Cd", "S", "S", "S", "S", "S", "S", "Cd", "Cd", "Cd", "Cd", "Cd", "Cd", "S", "S", "S", "S", "S", "S", "Cd", "Cd", "Cd", "Cd", "Cd", "Cd", "S", "S", "S", "S", "S", "S", "Cd", "Cd", "Cd", "Cd", "Cd", "Cd", "S", "S", "S", "S", "S", "S", "Cd", "Cd", "Cd", "Cd", "Cd", "Cd", "S", "S", "S", "S", "S", "S", "Al", "Al", "Al", "Al", "Al", "Al", "Al", "Al", "Al", "Al", "Al", "Al", "Al", "Al", "Al", "Nb", "Nb", "Nb", "Nb", "Nb", "Al", "Al", "Al", "Al", "Al", "Al", "Al", "Al", "Al", "Al", "Al", "Al", "Al", "Al", "Al", "Nb", "Nb", "Nb", "Nb", "Nb", "Al", "Al", "Al", "Al", "Al", "Al", "Al", "Al", "Al", "Al", "Al", "Al", "Al", "Al", "Al"], "cartesian_positions_angstrom": [[-6.111, -0.14, -16.873], [-9.869, -3.747, -16.778], [-1.102, -0.093, -16.745], [-4.91, -3.804, -16.69], [-8.615, -7.35, -16.59], [-7.348, -2.671, -15.912], [-11.131, -6.352, -15.891], [-6.053, -6.318, -15.904], [-3.574, 0.871, -15.89], [-2.316, -2.732, -15.907], [-4.606, -1.508, -15.074], [-5.994, 1.917, -15.058], [-3.264, -5.085, -14.789], [-8.667, -5.313, -14.813], [-7.221, -8.86, -14.727], [-4.777, -7.925, -14.581], [-7.063, -0.518, -14.333], [-2.26, -0.712, -14.209], [-9.958, -8.039, -14.16], [-5.927, -3.842, -13.745], [-8.169, -4.841, -12.613], [-4.002, -5.052, -12.515], [-6.65, -8.635, -12.318], [-6.238, -1.138, -12.301], [-2.111, -1.226, -11.979], [-10.285, -8.193, -11.903], [-10.545, -3.858, -11.733], [-4.229, 0.108, -11.362], [-2.169, -3.783, -11.294], [-0.038, -0.013, -11.198], [-8.142, -6.946, -11.18], [-10.41, -3.646, -9.116], [-6.247, -3.615, -9.098], [-4.205, 0.009, -8.824], [-2.118, -3.675, -8.798], [-8.273, -7.13, -8.712], [-6.254, 3.609, -8.705], [-4.319, -4.841, -8.104], [-6.261, -1.351, -8.067], [-8.265, -4.633, -8.062], [-2.131, -1.248, -8.051], [-6.154, -8.38, -8.043], [-10.362, -8.422, -8.041], [-10.426, -8.427, -5.5], [-6.256, -8.427, -5.5], [-8.341, -4.816, -5.5], [-4.17, -4.816, -5.5], [-6.256, -1.204, -5.5], [-2.085, -1.204, -5.5], [-8.341, -7.223, -4.666], [-4.17, -7.223, -4.666], [-6.256, -3.612, -4.666], [-2.085, -3.612, -4.666], [-4.17, 0.0, -4.666], [0.0, 0.0, -4.666], [-8.341, -7.223, -2.112], [-4.17, -7.223, -2.112], [-6.256, -3.612, -2.112], [-2.085, -3.612, -2.112], [-4.17, 0.0, -2.112], [0.0, 0.0, -2.112], [-10.426, -8.427, -1.277], [-6.256, -8.427, -1.277], [-8.341, -4.816, -1.277], [-4.17, -4.816, -1.277], [-6.256, -1.204, -1.277], [-2.085, -1.204, -1.277], [-10.426, -8.427, 1.277], [-6.256, -8.427, 1.277], [-8.341, -4.816, 1.277], [-4.17, -4.816, 1.277], [-6.256, -1.204, 1.277], [-2.085, -1.204, 1.277], [-8.341, -7.223, 2.112], [-4.17, -7.223, 2.112], [-6.256, -3.612, 2.112], [-2.085, -3.612, 2.112], [-4.17, 0.0, 2.112], [0.0, 0.0, 2.112], [-8.341, -7.223, 4.666], [-4.17, -7.223, 4.666], [-6.256, -3.612, 4.666], [-2.085, -3.612, 4.666], [-4.17, 0.0, 4.666], [0.0, 0.0, 4.666], [-10.426, -8.427, 5.5], [-6.256, -8.427, 5.5], [-8.341, -4.816, 5.5], [-4.17, -4.816, 5.5], [-6.256, -1.204, 5.5], [-2.085, -1.204, 5.5], [-10.439, -8.389, 8.032], [-2.027, -1.225, 8.037], [-6.135, -1.158, 8.049], [-4.177, -4.82, 8.056], [-8.377, -4.742, 8.062], [-6.367, -8.488, 8.092], [-8.306, -0.033, 8.758], [-4.281, -7.245, 8.823], [-6.265, -3.566, 8.817], [-4.064, 0.072, 8.904], [-8.389, -7.16, 8.9], [-6.249, 3.584, 9.067], [-2.85, 0.246, 11.218], [-4.956, -7.049, 11.324], [-7.799, -0.024, 11.283], [-6.112, -3.355, 11.363], [-9.026, -6.715, 11.358], [-5.831, 2.784, 11.476], [-1.506, -1.514, 12.412], [-8.627, -8.673, 12.609], [-9.799, -4.877, 12.643], [-4.965, -5.045, 12.666], [-6.271, -1.332, 12.657], [-3.882, -0.241, 13.315], [-6.209, -7.717, 13.368], [-7.464, -3.902, 13.393], [-10.977, -7.414, 13.371], [-2.603, -4.107, 13.375], [-7.28, -10.048, 14.408], [-9.758, -2.891, 14.48], [-4.792, -2.89, 14.47], [-6.06, 0.75, 14.427], [-8.486, -6.495, 14.507], [-2.218, -1.791, 15.098], [-5.992, -5.479, 15.205], [-3.477, 1.817, 15.222], [-10.931, -5.456, 15.239], [-7.233, -1.824, 15.256], [-8.404, -4.389, 16.141], [-3.423, -4.407, 16.142], [-5.902, 2.851, 16.067], [-7.144, -8.046, 16.142], [-4.668, -0.759, 16.1], [-9.639, -6.977, 17.028], [-4.628, -6.984, 17.013], [-7.154, 0.281, 16.983], [-2.142, 0.258, 16.969], [-5.892, -3.369, 17.012], [-7.078, -5.924, 17.874], [-8.326, -2.294, 17.872], [-4.587, 1.335, 17.858], [-5.822, -9.543, 17.891], [-3.344, -2.28, 17.857], [-4.522, -4.873, 18.73], [-5.77, -1.234, 18.737], [-8.272, -8.499, 18.743], [-9.519, -4.882, 18.76], [-0.767, -1.237, 18.736], [-6.966, -3.843, 19.619], [-8.221, -0.206, 19.598], [-10.714, -7.433, 19.643], [-5.709, -7.453, 19.616], [-3.214, -0.198, 19.61], [-8.165, -6.399, 20.505], [-9.423, -2.799, 20.487], [-5.662, 0.872, 20.521], [-6.922, -10.008, 20.539], [-4.436, -2.752, 20.463], [-5.653, -5.35, 21.349], [-6.886, -1.729, 21.336], [-9.387, -8.944, 21.365], [-10.646, -5.32, 21.409], [-1.892, -1.75, 21.347]]}}, {"contact_face": "(103)", "contact_strains_percent": [-1.1, -3.1], "area_angstrom2": 105.4, "formula": "Al63Cd49Nb20S59", "electron_barrier_eV": 0.07, "hole_barrier_eV": 2.09, "interface_energy_J_per_m2": 0.82, "rough_electron_barrier_at_the_opposite_face_eV": 0.08, "k_mesh": [4, 2, 1], "largest_force_eV_per_angstrom": 0.129, "relaxation_settled": true, "thickest_mixed_layer_angstrom": 1.7, "contact_atoms": 83, "contact_atoms_over_3.6_angstrom_from_the_semiconductors": 49, "structure_from_the_learned_potential": {"lattice_angstrom": [[0.0, 7.223, 0.0], [-14.596, -3.612, 0.0], [-6.891, 0.934, 38.355]], "species": ["Al", "Al", "Al", "Al", "Al", "Al", "Al", "Al", "Nb", "Nb", "Nb", "Nb", "Al", "Al", "Al", "Cd", "Al", "S", "Al", "Al", "Al", "Al", "Al", "Al", "Al", "S", "S", "S", "S", "S", "S", "S", "S", "Cd", "Cd", "Cd", "Cd", "Cd", "Cd", "S", "S", "S", "S", "S", "S", "S", "Cd", "Cd", "Cd", "Cd", "Cd", "Cd", "Cd", "S", "S", "S", "S", "S", "S", "S", "Cd", "Cd", "Cd", "Cd", "Cd", "Cd", "Cd", "S", "S", "S", "S", "S", "S", "S", "Cd", "Cd", "Cd", "Cd", "Cd", "Cd", "Cd", "S", "S", "S", "S", "S", "S", "S", "Cd", "Cd", "Cd", "Cd", "Cd", "Cd", "Cd", "S", "S", "S", "S", "S", "S", "S", "Cd", "Cd", "Cd", "Cd", "Cd", "Cd", "Cd", "S", "S", "S", "S", "S", "S", "S", "Cd", "Cd", "Cd", "Cd", "Cd", "Cd", "Cd", "S", "S", "S", "S", "S", "S", "S", "S", "Al", "Al", "Al", "Al", "Nb", "Nb", "Nb", "Nb", "Al", "Al", "Al", "Al", "Al", "Al", "Al", "Al", "Al", "Al", "Al", "Al", "Nb", "Nb", "Nb", "Nb", "Al", "Al", "Al", "Al", "Al", "Al", "Al", "Al", "Al", "Al", "Al", "Al", "Nb", "Nb", "Nb", "Nb", "Al", "Al", "Al", "Al", "Al", "Al", "Al", "Al", "Al", "Al", "Al", "Al", "Nb", "Nb", "Nb", "Nb", "Al", "Al", "Al", "Al"], "cartesian_positions_angstrom": [[-7.693, 4.65, -17.292], [-11.305, -1.67, -17.279], [-0.374, 2.832, -17.262], [-3.998, 3.741, -17.226], [-10.595, 0.959, -16.944], [-7.011, 0.145, -16.748], [-3.231, -0.822, -16.677], [-14.242, 1.878, -16.653], [-6.28, 2.743, -16.225], [-9.924, 3.593, -16.159], [-13.505, -2.692, -16.123], [-2.536, 1.787, -16.083], [-12.873, -0.064, -15.574], [-9.075, -1.017, -15.572], [-1.922, 4.389, -15.533], [-5.602, 5.375, -15.268], [-1.119, 6.897, -14.878], [-10.332, 1.434, -14.742], [-12.469, 2.518, -14.568], [-4.347, 3.015, -14.481], [-11.383, -2.119, -14.439], [-0.457, 2.343, -14.413], [-7.925, 3.723, -14.305], [-6.738, 1.037, -14.211], [-3.348, 0.709, -13.578], [-5.269, -0.433, -13.185], [-1.761, 6.517, -12.552], [-8.08, 1.57, -12.381], [-11.039, -1.348, -12.304], [-4.012, 2.674, -12.223], [-7.732, 4.684, -12.235], [-12.412, 2.566, -12.214], [-0.246, 2.748, -12.17], [-10.022, 3.503, -11.506], [-2.198, 4.248, -11.329], [-12.72, 0.236, -11.326], [-14.381, -3.246, -11.291], [-8.796, -0.501, -11.274], [-6.271, 2.867, -11.074], [-4.195, 0.022, -9.136], [-10.382, 3.556, -8.978], [-2.134, 3.756, -8.869], [-12.518, 0.035, -8.838], [-8.371, -0.108, -8.844], [0.001, 0.081, -8.83], [-6.247, 3.543, -8.711], [-6.113, -1.163, -8.066], [-4.117, 2.267, -8.043], [-12.503, 2.46, -8.035], [-0.07, 2.52, -8.033], [-2.235, 6.187, -8.024], [-10.465, -1.286, -8.019], [-8.366, 2.32, -8.015], [-14.596, -1.204, -5.5], [-10.426, -1.204, -5.5], [-12.511, 2.408, -5.5], [-6.256, -1.204, -5.5], [-8.341, 2.408, -5.5], [-2.085, 6.019, -5.5], [-4.17, 2.408, -5.5], [-12.511, 0.0, -4.666], [-8.341, 0.0, -4.666], [-10.426, 3.612, -4.666], [-4.17, 0.0, -4.666], [-6.256, 3.612, -4.666], [0.0, 0.0, -4.666], [-2.085, 3.612, -4.666], [-12.511, 0.0, -2.112], [-8.341, 0.0, -2.112], [-10.426, 3.612, -2.112], [-4.17, 0.0, -2.112], [-6.256, 3.612, -2.112], [0.0, 0.0, -2.112], [-2.085, 3.612, -2.112], [-14.596, -1.204, -1.277], [-10.426, -1.204, -1.277], [-12.511, 2.408, -1.277], [-6.256, -1.204, -1.277], [-8.341, 2.408, -1.277], [-2.085, 6.019, -1.277], [-4.17, 2.408, -1.277], [-14.596, -1.204, 1.277], [-10.426, -1.204, 1.277], [-12.511, 2.408, 1.277], [-6.256, -1.204, 1.277], [-8.341, 2.408, 1.277], [-2.085, 6.019, 1.277], [-4.17, 2.408, 1.277], [-12.511, 0.0, 2.112], [-8.341, 0.0, 2.112], [-10.426, 3.612, 2.112], [-4.17, 0.0, 2.112], [-6.256, 3.612, 2.112], [0.0, 0.0, 2.112], [-2.085, 3.612, 2.112], [-12.511, 0.0, 4.666], [-8.341, 0.0, 4.666], [-10.426, 3.612, 4.666], [-4.17, 0.0, 4.666], [-6.256, 3.612, 4.666], [0.0, 0.0, 4.666], [-2.085, 3.612, 4.666], [-14.596, -1.204, 5.5], [-10.426, -1.204, 5.5], [-12.511, 2.408, 5.5], [-6.256, -1.204, 5.5], [-8.341, 2.408, 5.5], [-2.085, 6.019, 5.5], [-4.17, 2.408, 5.5], [-2.097, 6.018, 8.027], [-12.566, 2.479, 8.046], [-4.049, 2.375, 8.05], [-8.322, 2.38, 8.053], [-6.277, -1.258, 8.059], [-10.448, -1.223, 8.108], [-14.453, -1.213, 8.126], [-1.94, 3.634, 8.776], [-6.184, 3.533, 8.673], [-10.436, 3.552, 8.832], [-4.18, -0.036, 8.828], [-8.357, -0.061, 8.858], [-12.432, 0.103, 9.027], [-0.039, 0.01, 9.064], [-11.787, 1.368, 11.227], [-0.783, 6.022, 11.242], [-8.168, 0.508, 11.308], [-4.474, -0.291, 11.318], [-1.825, 2.358, 11.284], [-5.507, 3.263, 11.323], [-9.162, 4.131, 11.335], [-12.767, -2.21, 11.335], [-14.337, -0.731, 12.326], [-3.396, 3.794, 12.334], [-10.702, -1.628, 12.348], [-7.06, 4.699, 12.349], [-2.687, 6.307, 12.871], [-13.635, 1.782, 12.873], [-10.025, 0.872, 12.901], [-6.369, -0.021, 12.894], [-1.997, 1.708, 13.588], [-5.666, 2.605, 13.602], [-9.313, 3.506, 13.61], [-12.94, -2.808, 13.609], [-1.25, 4.423, 14.144], [-4.913, 5.338, 14.161], [-8.58, -0.983, 14.192], [-12.217, -0.094, 14.187], [-11.503, 2.527, 14.69], [-7.861, 1.63, 14.692], [-4.201, 0.728, 14.677], [-0.545, 7.044, 14.675], [-3.492, 3.378, 15.211], [-7.146, 4.285, 15.224], [-14.438, -1.143, 15.233], [-10.792, -2.043, 15.249], [-10.077, 0.63, 15.871], [-13.715, 1.531, 15.853], [-2.767, 6.048, 15.83], [-6.426, -0.266, 15.852], [-9.349, 3.291, 16.47], [-12.991, -3.026, 16.474], [-2.055, 1.484, 16.447], [-5.708, 2.395, 16.455], [-8.635, -1.284, 17.019], [-12.276, -0.383, 17.03], [-1.328, 4.128, 16.989], [-4.994, 5.038, 16.99], [-11.56, 2.27, 17.594], [-0.615, 6.785, 17.571], [-4.28, 0.468, 17.577], [-7.92, 1.362, 17.597], [-10.846, -2.299, 18.2], [-14.498, -1.401, 18.183], [-3.562, 3.115, 18.157], [-7.214, 4.013, 18.179], [-10.137, 0.368, 18.786], [-13.766, 1.265, 18.749], [-2.843, 5.775, 18.673], [-6.479, -0.533, 18.76], [-9.419, 3.006, 19.356], [-13.037, 3.916, 19.337], [-2.135, 1.212, 19.318], [-5.765, 2.118, 19.334], [-12.341, -0.636, 19.95], [-1.402, 3.883, 19.872], [-5.055, 4.772, 19.906], [-8.685, -1.559, 19.887], [-11.623, 1.999, 20.586], [-0.68, 6.565, 20.453], [-4.349, 0.223, 20.488], [-7.959, 1.105, 20.504]]}, "structure_relaxed_in_r2scan": {"lattice_angstrom": [[0.0, 7.223, 0.0], [-14.596, -3.612, 0.0], [-6.889, 0.939, 38.363]], "species": ["Al", "Al", "Al", "Al", "Al", "Al", "Al", "Al", "Nb", "Nb", "Nb", "Nb", "Al", "Al", "Al", "Cd", "Al", "S", "Al", "Al", "Al", "Al", "Al", "Al", "Al", "S", "S", "S", "S", "S", "S", "S", "S", "Cd", "Cd", "Cd", "Cd", "Cd", "Cd", "S", "S", "S", "S", "S", "S", "S", "Cd", "Cd", "Cd", "Cd", "Cd", "Cd", "Cd", "S", "S", "S", "S", "S", "S", "S", "Cd", "Cd", "Cd", "Cd", "Cd", "Cd", "Cd", "S", "S", "S", "S", "S", "S", "S", "Cd", "Cd", "Cd", "Cd", "Cd", "Cd", "Cd", "S", "S", "S", "S", "S", "S", "S", "Cd", "Cd", "Cd", "Cd", "Cd", "Cd", "Cd", "S", "S", "S", "S", "S", "S", "S", "Cd", "Cd", "Cd", "Cd", "Cd", "Cd", "Cd", "S", "S", "S", "S", "S", "S", "S", "Cd", "Cd", "Cd", "Cd", "Cd", "Cd", "Cd", "S", "S", "S", "S", "S", "S", "S", "S", "Al", "Al", "Al", "Al", "Nb", "Nb", "Nb", "Nb", "Al", "Al", "Al", "Al", "Al", "Al", "Al", "Al", "Al", "Al", "Al", "Al", "Nb", "Nb", "Nb", "Nb", "Al", "Al", "Al", "Al", "Al", "Al", "Al", "Al", "Al", "Al", "Al", "Al", "Nb", "Nb", "Nb", "Nb", "Al", "Al", "Al", "Al", "Al", "Al", "Al", "Al", "Al", "Al", "Al", "Al", "Nb", "Nb", "Nb", "Nb", "Al", "Al", "Al", "Al"], "cartesian_positions_angstrom": [[-7.683, 4.67, -17.282], [-11.313, -1.665, -17.29], [-0.38, 2.866, -17.27], [-3.991, 3.781, -17.208], [-10.597, 0.958, -16.925], [-7.014, 0.154, -16.704], [-3.248, -0.803, -16.658], [-14.256, 1.888, -16.644], [-6.265, 2.774, -16.229], [-9.927, 3.607, -16.167], [-13.51, -2.672, -16.142], [-2.519, 1.819, -16.116], [-12.869, -0.039, -15.596], [-9.124, -1.019, -15.62], [-1.903, 4.428, -15.543], [-5.556, 5.436, -15.323], [-1.127, 6.911, -14.861], [-10.355, 1.496, -14.719], [-12.52, 2.525, -14.546], [-4.311, 3.118, -14.493], [-11.436, -2.133, -14.431], [-0.444, 2.38, -14.423], [-7.847, 3.924, -14.418], [-6.7, 1.144, -14.175], [-3.368, 0.741, -13.647], [-5.268, -0.394, -13.209], [-1.813, 6.544, -12.531], [-8.07, 1.507, -12.327], [-10.998, -1.348, -12.339], [-3.994, 2.707, -12.254], [-7.728, 4.649, -12.255], [-12.431, 2.558, -12.198], [-0.241, 2.753, -12.175], [-10.003, 3.441, -11.602], [-2.18, 4.261, -11.364], [-12.689, 0.206, -11.357], [-14.41, -3.25, -11.32], [-8.726, -0.56, -11.235], [-6.252, 2.877, -11.123], [-4.182, 0.016, -9.106], [-10.377, 3.534, -9.022], [-2.123, 3.741, -8.881], [-12.51, 0.013, -8.845], [-8.374, -0.129, -8.796], [0.014, 0.065, -8.833], [-6.244, 3.532, -8.732], [-6.115, -1.185, -8.08], [-4.111, 2.283, -8.056], [-12.484, 2.44, -8.054], [-0.06, 2.503, -8.048], [-2.202, 6.164, -8.041], [-10.473, -1.328, -8.032], [-8.368, 2.32, -8.033], [-14.596, -1.204, -5.5], [-10.426, -1.204, -5.5], [-12.511, 2.408, -5.5], [-6.256, -1.204, -5.5], [-8.341, 2.408, -5.5], [-2.085, 6.019, -5.5], [-4.17, 2.408, -5.5], [-12.511, 0.0, -4.666], [-8.341, 0.0, -4.666], [-10.426, 3.612, -4.666], [-4.17, 0.0, -4.666], [-6.256, 3.612, -4.666], [0.0, 0.0, -4.666], [-2.085, 3.612, -4.666], [-12.511, 0.0, -2.112], [-8.341, 0.0, -2.112], [-10.426, 3.612, -2.112], [-4.17, 0.0, -2.112], [-6.256, 3.612, -2.112], [0.0, 0.0, -2.112], [-2.085, 3.612, -2.112], [-14.596, -1.204, -1.277], [-10.426, -1.204, -1.277], [-12.511, 2.408, -1.277], [-6.256, -1.204, -1.277], [-8.341, 2.408, -1.277], [-2.085, 6.019, -1.277], [-4.17, 2.408, -1.277], [-14.596, -1.204, 1.277], [-10.426, -1.204, 1.277], [-12.511, 2.408, 1.277], [-6.256, -1.204, 1.277], [-8.341, 2.408, 1.277], [-2.085, 6.019, 1.277], [-4.17, 2.408, 1.277], [-12.511, 0.0, 2.112], [-8.341, 0.0, 2.112], [-10.426, 3.612, 2.112], [-4.17, 0.0, 2.112], [-6.256, 3.612, 2.112], [0.0, 0.0, 2.112], [-2.085, 3.612, 2.112], [-12.511, 0.0, 4.666], [-8.341, 0.0, 4.666], [-10.426, 3.612, 4.666], [-4.17, 0.0, 4.666], [-6.256, 3.612, 4.666], [0.0, 0.0, 4.666], [-2.085, 3.612, 4.666], [-14.596, -1.204, 5.5], [-10.426, -1.204, 5.5], [-12.511, 2.408, 5.5], [-6.256, -1.204, 5.5], [-8.341, 2.408, 5.5], [-2.085, 6.019, 5.5], [-4.17, 2.408, 5.5], [-2.136, 6.125, 7.979], [-12.572, 2.488, 8.032], [-3.972, 2.5, 8.075], [-8.302, 2.407, 8.05], [-6.266, -1.221, 8.026], [-10.458, -1.262, 8.078], [-14.514, -1.199, 8.141], [-1.842, 3.837, 8.994], [-6.15, 3.574, 8.693], [-10.44, 3.522, 8.878], [-4.198, 0.096, 8.831], [-8.372, -0.056, 8.79], [-12.457, 0.076, 8.96], [-0.062, 0.004, 9.095], [-11.805, 1.235, 11.172], [-0.831, 5.694, 11.084], [-8.196, 0.346, 11.261], [-4.548, -0.617, 11.222], [-1.851, 2.218, 11.399], [-5.516, 3.174, 11.393], [-9.182, 4.063, 11.4], [-12.805, -2.308, 11.421], [-14.347, -0.778, 12.439], [-3.408, 3.74, 12.436], [-10.715, -1.664, 12.442], [-7.062, 4.658, 12.437], [-2.718, 6.314, 12.851], [-13.64, 1.776, 12.858], [-10.023, 0.88, 12.895], [-6.376, -0.014, 12.902], [-1.985, 1.708, 13.69], [-5.665, 2.605, 13.679], [-9.315, 3.514, 13.682], [-12.937, -2.809, 13.694], [-1.256, 4.456, 14.129], [-4.909, 5.366, 14.153], [-8.575, -0.958, 14.179], [-12.216, -0.06, 14.171], [-11.5, 2.531, 14.7], [-7.866, 1.633, 14.696], [-4.205, 0.729, 14.675], [-0.543, 7.044, 14.67], [-3.504, 3.373, 15.231], [-7.15, 4.277, 15.231], [-14.443, -1.141, 15.249], [-10.797, -2.044, 15.257], [-10.078, 0.632, 15.889], [-13.715, 1.535, 15.875], [-2.77, 6.052, 15.848], [-6.432, -0.265, 15.866], [-9.348, 3.314, 16.502], [-12.991, -3.002, 16.51], [-2.049, 1.512, 16.49], [-5.712, 2.413, 16.488], [-8.64, -1.272, 17.028], [-12.279, -0.364, 17.038], [-1.327, 4.144, 17.007], [-4.997, 5.05, 17.0], [-11.563, 2.28, 17.579], [-0.623, 6.792, 17.554], [-4.282, 0.478, 17.562], [-7.926, 1.37, 17.58], [-10.846, -2.28, 18.211], [-14.496, -1.385, 18.202], [-3.563, 3.128, 18.178], [-7.218, 4.028, 18.195], [-10.138, 0.402, 18.815], [-13.766, 1.31, 18.792], [-2.835, 5.802, 18.698], [-6.489, -0.518, 18.77], [-9.426, 3.025, 19.366], [-13.03, 3.944, 19.355], [-2.135, 1.225, 19.328], [-5.779, 2.129, 19.337], [-12.348, -0.615, 19.929], [-1.413, 3.884, 19.872], [-5.054, 4.781, 19.891], [-8.699, -1.548, 19.872], [-11.625, 2.009, 20.607], [-0.664, 6.582, 20.464], [-4.363, 0.228, 20.492], [-7.972, 1.109, 20.519]]}}, {"contact_face": "(112)", "contact_strains_percent": [1.7, -5.8], "area_angstrom2": 105.4, "formula": "Al71Cd47Nb24S56", "electron_barrier_eV": 0.07, "hole_barrier_eV": 2.1, "interface_energy_J_per_m2": 0.8, "rough_electron_barrier_at_the_opposite_face_eV": 0.95, "k_mesh": [4, 4, 1], "largest_force_eV_per_angstrom": 0.084, "relaxation_settled": true, "thickest_mixed_layer_angstrom": 0.9, "contact_atoms": 95, "contact_atoms_over_3.6_angstrom_from_the_semiconductors": 61, "structure_from_the_learned_potential": {"lattice_angstrom": [[-2.085, 10.835, 0.0], [-8.341, -7.223, 0.0], [-3.417, -2.93, 38.501]], "species": ["Al", "Al", "Al", "Al", "Al", "Al", "Al", "Al", "Al", "Al", "Al", "Al", "Nb", "Nb", "Nb", "Nb", "Al", "Al", "Al", "Nb", "Nb", "Al", "Al", "Nb", "Nb", "Al", "Al", "Al", "Al", "Al", "Al", "Al", "S", "S", "S", "S", "S", "Cd", "Cd", "Cd", "Cd", "Cd", "S", "S", "S", "S", "S", "S", "S", "Cd", "Cd", "Cd", "Cd", "Cd", "Cd", "Cd", "S", "S", "S", "S", "S", "S", "S", "Cd", "Cd", "Cd", "Cd", "Cd", "Cd", "Cd", "S", "S", "S", "S", "S", "S", "S", "Cd", "Cd", "Cd", "Cd", "Cd", "Cd", "Cd", "S", "S", "S", "S", "S", "S", "S", "Cd", "Cd", "Cd", "Cd", "Cd", "Cd", "Cd", "S", "S", "S", "S", "S", "S", "S", "Cd", "Cd", "Cd", "Cd", "Cd", "Cd", "Cd", "S", "S", "S", "S", "S", "S", "S", "Cd", "Cd", "Cd", "Cd", "Cd", "Cd", "Cd", "S", "S", "S", "S", "S", "S", "S", "S", "Al", "Al", "Al", "Al", "Nb", "Al", "Al", "Al", "Al", "Nb", "Nb", "Al", "Al", "Al", "Nb", "S", "Nb", "Nb", "Nb", "Nb", "Al", "Al", "Al", "Al", "Al", "Al", "Al", "Al", "Al", "Al", "Al", "Al", "Al", "Al", "Al", "Al", "Al", "Al", "Al", "Al", "Al", "Al", "Al", "Al", "Nb", "Nb", "Nb", "Nb", "Al", "Al", "Al", "Al", "Al", "Al", "Al", "Al", "Al", "Al", "Al", "Al", "Nb", "Nb", "Nb", "Nb"], "cartesian_positions_angstrom": [[-3.333, 1.215, -16.154], [-2.836, -1.482, -16.115], [-8.064, 0.333, -16.099], [-2.313, 8.444, -16.12], [-0.726, 0.318, -16.103], [-3.883, 3.937, -16.102], [-1.806, 5.746, -16.099], [-6.481, 4.846, -16.11], [-4.924, -3.279, -16.086], [-7.02, -5.096, -16.081], [-5.965, 2.12, -16.077], [-7.538, -2.381, -16.084], [-1.26, 3.039, -16.083], [-4.397, 6.634, -16.048], [-5.451, -0.595, -16.008], [-8.549, 3.015, -16.003], [-2.982, 2.846, -13.869], [-4.009, 8.341, -13.85], [-4.94, 1.084, -13.854], [-2.427, 0.189, -13.85], [-5.568, 3.797, -13.842], [-7.227, -0.687, -13.793], [-8.166, 4.765, -13.8], [-1.481, 7.405, -13.808], [-6.65, -3.387, -13.784], [-1.973, 10.102, -13.716], [-6.151, 6.5, -13.739], [-0.933, 4.75, -13.731], [-0.4, 1.979, -13.69], [-3.487, 5.538, -13.605], [-4.464, -1.644, -13.586], [-7.837, 2.051, -13.332], [-5.948, 2.008, -12.022], [-8.503, -3.758, -11.938], [-6.131, -1.591, -11.921], [-5.19, 5.397, -11.898], [-8.765, 3.694, -11.804], [-3.136, 7.347, -11.276], [-3.817, 0.164, -11.272], [-8.596, -0.029, -11.231], [-1.002, 0.382, -11.216], [-5.842, -4.461, -11.167], [-2.137, 3.612, -9.044], [-4.074, 7.277, -8.948], [-6.276, 3.614, -8.996], [-0.123, 0.053, -8.872], [-4.206, 0.035, -8.831], [-6.184, -3.756, -8.808], [-8.319, 0.023, -8.786], [-6.241, -1.298, -8.088], [-8.31, 2.542, -8.079], [-4.201, 2.556, -8.07], [-8.486, -4.724, -8.052], [-6.115, 5.886, -8.037], [-2.067, 5.886, -8.039], [-2.132, -1.203, -8.009], [-8.341, -4.816, -5.5], [-2.085, 6.019, -5.5], [-6.256, -1.204, -5.5], [-8.341, 2.408, -5.5], [-2.085, -1.204, -5.5], [-4.17, 2.408, -5.5], [-6.256, 6.019, -5.5], [-6.256, -3.612, -4.666], [-8.341, 0.0, -4.666], [-4.17, 0.0, -4.666], [-6.256, 3.612, -4.666], [0.0, 0.0, -4.666], [-2.085, 3.612, -4.666], [-4.17, 7.223, -4.666], [-6.256, -3.612, -2.112], [-8.341, 0.0, -2.112], [-4.17, 0.0, -2.112], [-6.256, 3.612, -2.112], [0.0, 0.0, -2.112], [-2.085, 3.612, -2.112], [-4.17, 7.223, -2.112], [-8.341, -4.816, -1.277], [-2.085, 6.019, -1.277], [-6.256, -1.204, -1.277], [-8.341, 2.408, -1.277], [-2.085, -1.204, -1.277], [-4.17, 2.408, -1.277], [-6.256, 6.019, -1.277], [-8.341, -4.816, 1.277], [-2.085, 6.019, 1.277], [-6.256, -1.204, 1.277], [-8.341, 2.408, 1.277], [-2.085, -1.204, 1.277], [-4.17, 2.408, 1.277], [-6.256, 6.019, 1.277], [-6.256, -3.612, 2.112], [-8.341, 0.0, 2.112], [-4.17, 0.0, 2.112], [-6.256, 3.612, 2.112], [0.0, 0.0, 2.112], [-2.085, 3.612, 2.112], [-4.17, 7.223, 2.112], [-6.256, -3.612, 4.666], [-8.341, 0.0, 4.666], [-4.17, 0.0, 4.666], [-6.256, 3.612, 4.666], [0.0, 0.0, 4.666], [-2.085, 3.612, 4.666], [-4.17, 7.223, 4.666], [-8.341, -4.816, 5.5], [-2.085, 6.019, 5.5], [-6.256, -1.204, 5.5], [-8.341, 2.408, 5.5], [-2.085, -1.204, 5.5], [-4.17, 2.408, 5.5], [-6.256, 6.019, 5.5], [-6.314, 6.015, 8.009], [-2.041, -1.25, 8.058], [-4.196, 2.402, 8.065], [-2.019, 6.05, 8.091], [-8.354, -4.797, 8.074], [-6.184, -1.216, 8.081], [-8.38, 2.336, 8.079], [-6.309, 3.602, 8.716], [-8.249, -0.042, 8.985], [-2.105, 3.625, 8.807], [-10.435, 3.609, 8.811], [-6.244, -3.609, 8.953], [-4.144, 7.138, 8.937], [-4.105, -0.031, 8.852], [-5.534, 7.547, 11.013], [-6.549, 4.114, 11.258], [-7.488, -2.903, 11.26], [-2.305, 7.89, 11.295], [-3.44, 0.554, 11.319], [-2.728, 4.112, 11.338], [-6.921, 0.531, 11.345], [-7.988, -6.675, 11.369], [-6.224, 6.001, 12.538], [-3.105, 2.358, 12.772], [-7.317, -1.183, 12.819], [-10.359, 2.37, 12.792], [-4.199, 7.858, 13.148], [-6.662, -3.943, 13.133], [-5.647, 3.244, 13.186], [-9.859, -0.349, 13.19], [-2.458, -0.32, 13.196], [-8.243, 4.233, 13.212], [-9.293, -2.987, 13.219], [-3.582, 5.241, 13.194], [-7.722, 1.624, 13.203], [-8.763, -5.569, 13.22], [-5.112, 0.506, 13.267], [-4.567, -2.023, 13.46], [-5.312, 5.057, 15.342], [-2.175, 1.427, 15.357], [-6.309, -2.161, 15.374], [-9.473, 1.426, 15.372], [-2.704, 4.13, 15.413], [-9.993, 4.12, 15.421], [-6.872, 0.508, 15.441], [-3.202, 6.847, 15.459], [-7.896, 5.926, 15.465], [-8.934, -1.306, 15.484], [-7.362, 3.234, 15.491], [-4.759, 2.32, 15.483], [-3.712, 9.536, 15.488], [-8.398, -3.979, 15.499], [-5.805, 7.727, 15.519], [-4.239, -0.332, 15.584], [-8.58, 0.382, 17.736], [-4.405, 3.999, 17.727], [-1.277, 0.382, 17.737], [-5.46, -3.23, 17.752], [-8.054, -2.334, 17.779], [-3.874, 1.286, 17.795], [-2.835, 8.494, 17.779], [-7.005, 4.891, 17.767], [-5.975, -0.528, 17.78], [-1.796, 3.09, 17.761], [-9.095, 3.088, 17.765], [-4.913, 6.684, 17.791], [-7.53, -5.046, 17.802], [-3.358, -1.449, 17.805], [-2.314, 5.79, 17.803], [-6.487, 2.177, 17.8], [-1.414, 4.744, 20.125], [-5.587, 1.138, 20.105], [-4.532, 8.352, 20.131], [-8.713, 4.744, 20.111], [-0.909, 2.042, 20.1], [-5.068, -1.571, 20.088], [-4.028, 5.653, 20.1], [-8.202, 2.046, 20.091], [-7.157, -3.371, 20.088], [-2.975, 0.241, 20.103], [-1.937, 7.462, 20.105], [-6.11, 3.857, 20.091], [-2.464, 10.175, 20.059], [-6.636, 6.563, 20.053], [-3.508, 2.951, 20.063], [-7.68, -0.662, 20.05]]}, "structure_relaxed_in_r2scan": {"lattice_angstrom": [[-2.085, 10.835, 0.0], [-8.341, -7.223, 0.0], [-3.415, -2.916, 38.505]], "species": ["Al", "Al", "Al", "Al", "Al", "Al", "Al", "Al", "Al", "Al", "Al", "Al", "Nb", "Nb", "Nb", "Nb", "Al", "Al", "Al", "Nb", "Nb", "Al", "Al", "Nb", "Nb", "Al", "Al", "Al", "Al", "Al", "Al", "Al", "S", "S", "S", "S", "S", "Cd", "Cd", "Cd", "Cd", "Cd", "S", "S", "S", "S", "S", "S", "S", "Cd", "Cd", "Cd", "Cd", "Cd", "Cd", "Cd", "S", "S", "S", "S", "S", "S", "S", "Cd", "Cd", "Cd", "Cd", "Cd", "Cd", "Cd", "S", "S", "S", "S", "S", "S", "S", "Cd", "Cd", "Cd", "Cd", "Cd", "Cd", "Cd", "S", "S", "S", "S", "S", "S", "S", "Cd", "Cd", "Cd", "Cd", "Cd", "Cd", "Cd", "S", "S", "S", "S", "S", "S", "S", "Cd", "Cd", "Cd", "Cd", "Cd", "Cd", "Cd", "S", "S", "S", "S", "S", "S", "S", "Cd", "Cd", "Cd", "Cd", "Cd", "Cd", "Cd", "S", "S", "S", "S", "S", "S", "S", "S", "Al", "Al", "Al", "Al", "Nb", "Al", "Al", "Al", "Al", "Nb", "Nb", "Al", "Al", "Al", "Nb", "S", "Nb", "Nb", "Nb", "Nb", "Al", "Al", "Al", "Al", "Al", "Al", "Al", "Al", "Al", "Al", "Al", "Al", "Al", "Al", "Al", "Al", "Al", "Al", "Al", "Al", "Al", "Al", "Al", "Al", "Nb", "Nb", "Nb", "Nb", "Al", "Al", "Al", "Al", "Al", "Al", "Al", "Al", "Al", "Al", "Al", "Al", "Nb", "Nb", "Nb", "Nb"], "cartesian_positions_angstrom": [[-3.334, 1.219, -16.161], [-2.848, -1.495, -16.126], [-8.058, 0.337, -16.1], [-2.314, 8.449, -16.124], [-0.72, 0.32, -16.1], [-3.872, 3.932, -16.119], [-1.808, 5.74, -16.099], [-6.485, 4.839, -16.09], [-4.924, -3.288, -16.095], [-7.017, -5.103, -16.102], [-5.969, 2.118, -16.088], [-7.553, -2.364, -16.066], [-1.26, 3.037, -16.113], [-4.404, 6.63, -16.064], [-5.457, -0.594, -16.053], [-8.549, 3.015, -16.034], [-2.968, 2.843, -13.867], [-4.003, 8.348, -13.855], [-4.936, 1.056, -13.872], [-2.445, 0.195, -13.883], [-5.566, 3.806, -13.798], [-7.232, -0.684, -13.813], [-8.179, 4.783, -13.833], [-1.481, 7.413, -13.84], [-6.658, -3.379, -13.785], [-1.99, 10.098, -13.723], [-6.157, 6.507, -13.766], [-0.944, 4.738, -13.726], [-0.397, 1.97, -13.737], [-3.475, 5.539, -13.638], [-4.469, -1.644, -13.632], [-7.892, 2.043, -13.308], [-5.96, 2.0, -12.072], [-8.499, -3.807, -11.96], [-6.13, -1.581, -11.95], [-5.216, 5.424, -11.901], [-8.725, 3.774, -11.825], [-3.115, 7.268, -11.287], [-3.809, 0.128, -11.301], [-8.581, -0.058, -11.249], [-1.001, 0.536, -11.239], [-5.788, -4.448, -11.162], [-2.132, 3.618, -9.044], [-4.089, 7.279, -8.956], [-6.265, 3.611, -8.989], [-0.108, 0.056, -8.896], [-4.196, 0.033, -8.843], [-6.19, -3.736, -8.8], [-8.33, 0.013, -8.788], [-6.238, -1.275, -8.089], [-8.306, 2.527, -8.087], [-4.189, 2.541, -8.076], [-8.478, -4.733, -8.053], [-6.125, 5.896, -8.042], [-2.086, 5.902, -8.041], [-2.116, -1.192, -8.015], [-8.341, -4.816, -5.5], [-2.085, 6.019, -5.5], [-6.256, -1.204, -5.5], [-8.341, 2.408, -5.5], [-2.085, -1.204, -5.5], [-4.17, 2.408, -5.5], [-6.256, 6.019, -5.5], [-6.256, -3.612, -4.666], [-8.341, 0.0, -4.666], [-4.17, 0.0, -4.666], [-6.256, 3.612, -4.666], [0.0, 0.0, -4.666], [-2.085, 3.612, -4.666], [-4.17, 7.223, -4.666], [-6.256, -3.612, -2.112], [-8.341, 0.0, -2.112], [-4.17, 0.0, -2.112], [-6.256, 3.612, -2.112], [0.0, 0.0, -2.112], [-2.085, 3.612, -2.112], [-4.17, 7.223, -2.112], [-8.341, -4.816, -1.277], [-2.085, 6.019, -1.277], [-6.256, -1.204, -1.277], [-8.341, 2.408, -1.277], [-2.085, -1.204, -1.277], [-4.17, 2.408, -1.277], [-6.256, 6.019, -1.277], [-8.341, -4.816, 1.277], [-2.085, 6.019, 1.277], [-6.256, -1.204, 1.277], [-8.341, 2.408, 1.277], [-2.085, -1.204, 1.277], [-4.17, 2.408, 1.277], [-6.256, 6.019, 1.277], [-6.256, -3.612, 2.112], [-8.341, 0.0, 2.112], [-4.17, 0.0, 2.112], [-6.256, 3.612, 2.112], [0.0, 0.0, 2.112], [-2.085, 3.612, 2.112], [-4.17, 7.223, 2.112], [-6.256, -3.612, 4.666], [-8.341, 0.0, 4.666], [-4.17, 0.0, 4.666], [-6.256, 3.612, 4.666], [0.0, 0.0, 4.666], [-2.085, 3.612, 4.666], [-4.17, 7.223, 4.666], [-8.341, -4.816, 5.5], [-2.085, 6.019, 5.5], [-6.256, -1.204, 5.5], [-8.341, 2.408, 5.5], [-2.085, -1.204, 5.5], [-4.17, 2.408, 5.5], [-6.256, 6.019, 5.5], [-6.307, 6.021, 8.001], [-2.064, -1.247, 8.06], [-4.18, 2.416, 8.055], [-2.02, 6.048, 8.081], [-8.348, -4.81, 8.071], [-6.199, -1.205, 8.079], [-8.376, 2.338, 8.076], [-6.3, 3.604, 8.73], [-8.267, -0.038, 9.019], [-2.083, 3.63, 8.826], [-10.44, 3.595, 8.826], [-6.241, -3.608, 8.951], [-4.132, 7.144, 8.93], [-4.124, -0.006, 8.868], [-5.531, 7.504, 11.014], [-6.522, 4.14, 11.251], [-7.482, -2.88, 11.23], [-2.286, 7.932, 11.3], [-3.378, 0.58, 11.328], [-2.765, 4.122, 11.358], [-6.912, 0.565, 11.336], [-8.024, -6.683, 11.392], [-6.248, 5.994, 12.596], [-3.095, 2.372, 12.826], [-7.33, -1.165, 12.807], [-10.332, 2.384, 12.856], [-4.191, 7.867, 13.054], [-6.643, -3.9, 13.144], [-5.655, 3.267, 13.177], [-9.831, -0.323, 13.2], [-2.486, -0.294, 13.242], [-8.241, 4.244, 13.22], [-9.272, -2.982, 13.215], [-3.55, 5.216, 13.218], [-7.709, 1.61, 13.215], [-8.756, -5.583, 13.238], [-5.103, 0.488, 13.259], [-4.631, -2.038, 13.451], [-5.307, 5.051, 15.315], [-2.183, 1.396, 15.372], [-6.309, -2.177, 15.408], [-9.468, 1.395, 15.391], [-2.698, 4.105, 15.432], [-9.993, 4.098, 15.436], [-6.877, 0.498, 15.456], [-3.205, 6.85, 15.434], [-7.898, 5.92, 15.476], [-8.935, -1.319, 15.492], [-7.374, 3.235, 15.482], [-4.756, 2.32, 15.471], [-3.708, 9.529, 15.493], [-8.398, -3.986, 15.479], [-5.816, 7.718, 15.495], [-4.28, -0.312, 15.611], [-8.576, 0.377, 17.75], [-4.398, 3.996, 17.724], [-1.269, 0.38, 17.744], [-5.452, -3.229, 17.751], [-8.057, -2.338, 17.794], [-3.878, 1.283, 17.805], [-2.837, 8.486, 17.79], [-7.012, 4.883, 17.777], [-5.967, -0.529, 17.796], [-1.783, 3.092, 17.768], [-9.087, 3.088, 17.768], [-4.904, 6.69, 17.78], [-7.522, -5.048, 17.785], [-3.343, -1.45, 17.783], [-2.31, 5.787, 17.786], [-6.478, 2.173, 17.775], [-1.418, 4.757, 20.118], [-5.588, 1.15, 20.099], [-4.538, 8.366, 20.125], [-8.712, 4.754, 20.103], [-0.903, 2.036, 20.092], [-5.059, -1.576, 20.086], [-4.024, 5.65, 20.09], [-8.199, 2.039, 20.085], [-7.146, -3.372, 20.081], [-2.964, 0.245, 20.094], [-1.928, 7.47, 20.103], [-6.096, 3.856, 20.083], [-2.453, 10.173, 20.061], [-6.626, 6.556, 20.054], [-3.501, 2.95, 20.062], [-7.673, -0.659, 20.062]]}}], "notes_on_the_results": {"notes": ["in cells 1, 2, 3 and 4 the two interfaces together are rich in the semiconductor's anions, as the search could choose among a face's endings and add atoms; a real contact with fewer to draw on could have another barrier", "at electron barriers under 0.18 eV the Fermi level is inside r²SCAN's own conduction band, whose electrons may hold the barrier up", "in 1 of its 4 cells the two crystals have mixed, so the interface isn't abrupt: the barrier there is that of the mixed layer found, and not of the contact's own crystal and face, and the interface energy includes the heat of that reaction, as far as this thin cell and short search let it go", "the search could add or remove atoms at the chemical potentials given, as if from a reservoir, and the interface energy includes what that gained; had the two crystals been their only source, with pure elements left over, the same cells would give 1.55 J/m², or less if those elements reacted in turn", "the calculated gap is 0.2 to 0.4 eV narrower than the measured one"]}, "run_times": ["structure search with the learned potential PET-MAD, 6 runs (111 to 210 atoms): 602 to 1,126 s each on 16 vCPUs (AMD EPYC, Intel Xeon).", "r²SCAN relaxation in our DFT code, 4 runs (164 to 198 atoms): 198 to 996 s each on 16 vCPUs (AMD EPYC, Intel Xeon).", "r²SCAN single point in our DFT code (196 atoms): 882 s on 16 vCPUs (AMD EPYC).", "r²SCAN single point in our DFT code, 2 runs (164 to 191 atoms): 142 to 203 s each on 16 vCPUs (AMD EPYC).", "r²SCAN single point in our DFT code (198 atoms): 159 s on 60 vCPUs (Intel Xeon)."]}